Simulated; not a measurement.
{"formula": "Sr3PtAu", "space_group": "P2_1/c", "property": "Bader charges", "method": {"name": "r²SCAN, with Bader's analysis of the density", "program": "our DFT code", "known_error": "In our tests on over 100 crystals, our DFT code's and VASP's mean charges of an element differed by 0.01 e in the median, and by about 0.3 e at most, in perchlorates, where our DFT code's match a calculation with all the electrons."}, "notes": ["Sites are numbered by element in the order of the structure's list, and are given only where an element's atoms differ by 0.05 e or more.", "A Bader charge is not an oxidation state: in a salt it's usually smaller, and in an alloy it also counts how the atoms share the space.", "Our own script averages the atoms' charges, and gives any maximum of the density on a bond between two like atoms of a non-metal or metalloid to those atoms.", "Electrons between the atoms, as in an electride, count as an atom's unless the density has a maximum there.", "The values leave out spin–orbit coupling."], "values": {"mean_charges_e": {"Sr": 1.22, "Pt": -1.91, "Au": -1.74}, "charges_of_unlike_sites_e": {"Sr1": 1.27, "Sr2": 1.24, "Sr3": 1.14}, "mean_basin_volumes_Å3": {"Sr": 24.7, "Pt": 43.0, "Au": 47.1}}, "structure": {"cell": {"a": 9.625, "b": 7.818, "c": 9.155, "beta": 107.42}, "sites": [["Sr", "4e", 0.0444, 0.007, 0.2143], ["Sr", "4e", 0.2822, 0.655, 0.1104], ["Sr", "4e", 0.3479, 0.1891, 0.0208], ["Pt", "4e", 0.0506, 0.1704, 0.5174], ["Au", "4e", 0.4056, 0.5297, 0.8362]], "relaxed_in": "r²SCAN", "starting_structure": "a calculated one from the Alexandria database"}, "ground_state": {"method": "r²SCAN", "program": "our DFT code", "energy_above_hull_meV_per_atom": 16, "magnetic_order": "none"}, "run_times": {"this_property": ["Our DFT code, r²SCAN single point with Bader charges (20 atoms, 150 k-points): 25 s on 16 vCPUs (AMD EPYC)."]}}